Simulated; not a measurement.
{"series": "F on the dangling bonds in a stack of SiO₂ on Ge(001)", "what_changes": "the site", "about": "These values are gathered from the members' own records, and the series may have further members that aren't given here. A pair of members is compared in the methods that have both. The methods disagree on it if two put it in opposite orders, each by more than any stated margin, and it's otherwise too close to tell if one is within that margin. Signs are counted likewise. A percentage is null where the mean size is within the margin. Agreement between methods doesn't show that they're right.", "quantities": [{"quantity": "the binding energy against the free atoms or radicals, in eV, with the Fermi level at mid-gap in Ge", "methods_and_checks": ["Plane-wave PAW DFT, with waves that fade out about a cutoff of 510 eV and end at 561, the one k-point (¼, ¼, ¼) and 0.01 eV of Gaussian smearing. The meta-GGA r²SCAN and the screened hybrid HSE06 each relaxed all the atoms, at a fixed lattice. The learned potential PET-MAD proposed the forms. Each defect is in its lowest held charge, and a group such as OH is whole unless a note says otherwise. A layer's band edges are calculated apart, in the same functional on a k-mesh, and lined up by the potential at its inner atoms. They are the bulk material's, and lack a thin layer's confinement, though a monolayer's are those of the lone sheet. A crystal's have r²SCAN's shift from spin–orbit coupling, which nothing else has, and a glass's lie in the tails of its bands. Against 10 measured activation energies of H₂'s reaction with dangling bonds and of the H's loss, with zero-point terms, HSE06 was 0.35 eV off on average (16% of their size). That missed our marks, but beat predicting no change between like cases. The others' mean misses were: HISS 0.36 eV (17%), r²SCAN 0.39 eV (18%). At the Si and Ge of a channel, its barriers counted from H₂ in the gas were on average 0.33 eV too low (21%), and its energies to free an H atom 0.48 eV too high (18%). Some of the measured barriers count from H₂ dissolved in the oxide, which could move that first error by 0.1 eV (6%) either way. Those are all in Si, SiGe, SiC or SiO₂, and no other material's, passivant's or step's energy was checked. r²SCAN's anharmonic X–H stretches were on average 2.6% from 12 measured ones, some of them on free surfaces. That failed our check, as it did no better between like cases than predicting no change. Against 10 measured levels of dangling bonds at Si and SiC under SiO₂, HSE06 was 0.58 eV off on average (28% of the gap). That failed our check, as it did no better between like cases than predicting no change. On Si its +1/0 levels were on average 0.31 eV too low (28%), and its 0/−1 levels 0.13 eV too high (12%). On SiC those of a C adatom over a second-layer C, which may not be the measured centre, were 2.01 eV too high (62%). Against 46 measured levels of main-group defects in bulk crystals, placed in the middle of such stacks' channels, HSE06 gave a value for 43, and was 0.13 eV off on average (7% of the gap). That missed our marks, but beat predicting no change between like cases. Against 24 measured levels of transition metals placed likewise, HSE06 was 0.18 eV off on average (13% of the gap). That passed our check. Against 9 measured levels in insulators, which are less surely assigned, HSE06 gave a value for 7, and was 0.54 eV off on average (8% of the insulator's calculated gap), mostly too low. That missed our marks, but beat predicting no change between like cases. Against 36 measured valence offsets at insulators, HSE06 was 0.73 eV off on average (36% of their size), mostly too low. That missed our marks, but beat predicting no change between like cases. HSE06's isotropic hyperfine couplings were a median of 22% from 9 measured ones. That missed our marks, but beat predicting no change between like cases."], "members": [{"member": "a dangling bond on Ge, backed by three Ge, at H97, 0.7 Å into the Ge from interface 1, Ge(001) under SiO₂", "note": "At mid-gap HSE06 has the charge −1 when bare, and 0 with the passivant. The stack was built round an H atom at this site, so a larger passivant may have less room than one that was there as the insulator grew.", "HSE06": 4.15, "HISS": 4.4, "r²SCAN": 4.31}, {"member": "a dangling bond on Ge, backed by three Ge, at H99, 1.0 Å into the Ge from interface 2, Ge(001) under SiO₂", "note": "At mid-gap HSE06 has the charge −1 when bare, and 0 with the passivant. The stack was built round an H atom at this site, so a larger passivant may have less room than one that was there as the insulator grew.", "HSE06": 3.97, "HISS": 4.21, "r²SCAN": 4.12}, {"member": "a dangling bond on Ge, backed by two Ge and one O, at H98, 0.6 Å into the Ge from interface 1, Ge(001) under SiO₂", "note": "At mid-gap HSE06 has the charge −1 when bare, and 0 with the passivant. The stack was built round an H atom at this site, so a larger passivant may have less room than one that was there as the insulator grew.", "HSE06": 4.57, "HISS": 4.86, "r²SCAN": 4.73}, {"member": "a dangling bond on Si, backed by two O and one Ge, at H101, 1.1 Å into the amorphous SiO₂ from interface 2, Ge(001) under SiO₂", "note": "At mid-gap HSE06 has the charge +1 when bare, and 0 with the passivant. The stack was built round an H atom at this site, so a larger passivant may have less room than one that was there as the insulator grew. Bare: In r²SCAN charge 0 lies 0.57 eV lower, by its relaxation alone, once the defect has moved to a site nearby, which isn't counted here.", "HSE06": 5.54, "HISS": 5.72, "r²SCAN": 5.69}], "agreement": {"margin": 0.05, "all methods": {"on_each_member's_sign": {"agree": 4, "disagree": 0}, "on_each_pair's_order": {"agree": 6, "disagree": 0}}, "HISS against HSE06": {"on_each_member's_sign": {"agree": 4, "disagree": 0}, "on_each_pair's_order": {"agree": 6, "disagree": 0}, "mean_difference": 0.24, "mean_absolute_difference_as_percent_of_the_mean_size": 5.3, "mean_absolute_difference_in_changes_between_members_as_percent_of_their_mean_size": 6.6}, "r²SCAN against HSE06": {"on_each_member's_sign": {"agree": 4, "disagree": 0}, "on_each_pair's_order": {"agree": 6, "disagree": 0}, "mean_difference": 0.155, "mean_absolute_difference_as_percent_of_the_mean_size": 3.4, "mean_absolute_difference_in_changes_between_members_as_percent_of_their_mean_size": 0.8}}}, {"quantity": "the energy that passivation takes up, in eV, with atoms exchanged with their elements and the Fermi level at mid-gap in Ge", "methods_and_checks": ["Plane-wave PAW DFT, with waves that fade out about a cutoff of 510 eV and end at 561, the one k-point (¼, ¼, ¼) and 0.01 eV of Gaussian smearing. The meta-GGA r²SCAN and the screened hybrid HSE06 each relaxed all the atoms, at a fixed lattice. The learned potential PET-MAD proposed the forms. Each defect is in its lowest held charge, and a group such as OH is whole unless a note says otherwise. A layer's band edges are calculated apart, in the same functional on a k-mesh, and lined up by the potential at its inner atoms. They are the bulk material's, and lack a thin layer's confinement, though a monolayer's are those of the lone sheet. A crystal's have r²SCAN's shift from spin–orbit coupling, which nothing else has, and a glass's lie in the tails of its bands. Against 10 measured activation energies of H₂'s reaction with dangling bonds and of the H's loss, with zero-point terms, HSE06 was 0.35 eV off on average (16% of their size). That missed our marks, but beat predicting no change between like cases. The others' mean misses were: HISS 0.36 eV (17%), r²SCAN 0.39 eV (18%). At the Si and Ge of a channel, its barriers counted from H₂ in the gas were on average 0.33 eV too low (21%), and its energies to free an H atom 0.48 eV too high (18%). Some of the measured barriers count from H₂ dissolved in the oxide, which could move that first error by 0.1 eV (6%) either way. Those are all in Si, SiGe, SiC or SiO₂, and no other material's, passivant's or step's energy was checked. r²SCAN's anharmonic X–H stretches were on average 2.6% from 12 measured ones, some of them on free surfaces. That failed our check, as it did no better between like cases than predicting no change. Against 10 measured levels of dangling bonds at Si and SiC under SiO₂, HSE06 was 0.58 eV off on average (28% of the gap). That failed our check, as it did no better between like cases than predicting no change. On Si its +1/0 levels were on average 0.31 eV too low (28%), and its 0/−1 levels 0.13 eV too high (12%). On SiC those of a C adatom over a second-layer C, which may not be the measured centre, were 2.01 eV too high (62%). Against 46 measured levels of main-group defects in bulk crystals, placed in the middle of such stacks' channels, HSE06 gave a value for 43, and was 0.13 eV off on average (7% of the gap). That missed our marks, but beat predicting no change between like cases. Against 24 measured levels of transition metals placed likewise, HSE06 was 0.18 eV off on average (13% of the gap). That passed our check. Against 9 measured levels in insulators, which are less surely assigned, HSE06 gave a value for 7, and was 0.54 eV off on average (8% of the insulator's calculated gap), mostly too low. That missed our marks, but beat predicting no change between like cases. Against 36 measured valence offsets at insulators, HSE06 was 0.73 eV off on average (36% of their size), mostly too low. That missed our marks, but beat predicting no change between like cases. HSE06's isotropic hyperfine couplings were a median of 22% from 9 measured ones. That missed our marks, but beat predicting no change between like cases."], "members": [{"member": "a dangling bond on Ge, backed by three Ge, at H97, 0.7 Å into the Ge from interface 1, Ge(001) under SiO₂", "note": "At mid-gap HSE06 has the charge −1 when bare, and 0 with the passivant. The stack was built round an H atom at this site, so a larger passivant may have less room than one that was there as the insulator grew.", "HSE06": -3.38, "HISS": -3.75, "r²SCAN": -3.46}, {"member": "a dangling bond on Ge, backed by three Ge, at H99, 1.0 Å into the Ge from interface 2, Ge(001) under SiO₂", "note": "At mid-gap HSE06 has the charge −1 when bare, and 0 with the passivant. The stack was built round an H atom at this site, so a larger passivant may have less room than one that was there as the insulator grew.", "HSE06": -3.2, "HISS": -3.56, "r²SCAN": -3.26}, {"member": "a dangling bond on Ge, backed by two Ge and one O, at H98, 0.6 Å into the Ge from interface 1, Ge(001) under SiO₂", "note": "At mid-gap HSE06 has the charge −1 when bare, and 0 with the passivant. The stack was built round an H atom at this site, so a larger passivant may have less room than one that was there as the insulator grew.", "HSE06": -3.79, "HISS": -4.21, "r²SCAN": -3.87}, {"member": "a dangling bond on Si, backed by two O and one Ge, at H101, 1.1 Å into the amorphous SiO₂ from interface 2, Ge(001) under SiO₂", "note": "At mid-gap HSE06 has the charge +1 when bare, and 0 with the passivant. The stack was built round an H atom at this site, so a larger passivant may have less room than one that was there as the insulator grew. Bare: In r²SCAN charge 0 lies 0.57 eV lower, by its relaxation alone, once the defect has moved to a site nearby, which isn't counted here.", "HSE06": -4.76, "HISS": -5.07, "r²SCAN": -4.84}], "agreement": {"margin": 0.05, "all methods": {"on_each_member's_sign": {"agree": 4, "disagree": 0}, "on_each_pair's_order": {"agree": 6, "disagree": 0}}, "HISS against HSE06": {"on_each_member's_sign": {"agree": 4, "disagree": 0}, "on_each_pair's_order": {"agree": 6, "disagree": 0}, "mean_difference": -0.365, "mean_absolute_difference_as_percent_of_the_mean_size": 9.6, "mean_absolute_difference_in_changes_between_members_as_percent_of_their_mean_size": 6.7}, "r²SCAN against HSE06": {"on_each_member's_sign": {"agree": 4, "disagree": 0}, "on_each_pair's_order": {"agree": 6, "disagree": 0}, "mean_difference": -0.075, "mean_absolute_difference_as_percent_of_the_mean_size": 2.0, "mean_absolute_difference_in_changes_between_members_as_percent_of_their_mean_size": 1.2}}}]}